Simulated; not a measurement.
{"reaction": "Pd(dmae)2 → Pd(dmae) + dmae", "what": "Loss of dmae from bis(2-dimethylaminoethoxo)palladium as a radical, in the gas", "ligands": {"dmae": "2-dimethylaminoethoxo"}, "about": "Each species is calculated as one uncharged molecule in vacuum, in its lowest form found, whatever its form in a real solid, liquid or vapour. Molecules are chosen to fill series, and some have never been made.", "series": ["Loss of dmae from M(dmae)2 as a radical, in the gas", "Loss of X from PdX2 as a radical, in the gas"], "method": {"program": "The DFT code, in Gaussian basis sets, with all electrons and scalar relativity (X2C).", "structures": "Shapes, conformers and spins were searched with the learned potential OrbMol-v2. The lowest few of each spin were then relaxed in PBE0-D3(BJ), which also gave the harmonic vibrations. That used x2c-TZVPPall on C and H, and the energies' basis on other atoms.", "energies": "Single points on those structures, each with a search for lower electronic states, in x2c-TZVPPall (quadruple zeta from K on) with added diffuse functions, and with no counterpoise correction. Open shells are unrestricted, and so is a singlet where that lowers it. Each species has the spin that is lowest in ωB97M-V, which is the main method. ωB97M(2) is a double hybrid. Its second-order term can fail badly for a partly filled d shell, above all in the first row.", "CCSD(T)": "On restricted Hartree–Fock orbitals, in x2c-TZVPPall, plus MP2's change on going to x2c-QZVPPall with added diffuse functions. Hf to Hg instead have cc-pwCVTZ-PP and cc-pwCVQZ-PP, with core potentials. The valence is correlated, with any shells just under it, and the rest is frozen. It isn't extrapolated to a complete basis.", "thermal_terms": "An ideal gas at 1 bar, of rigid rotors with PBE0-D3(BJ)'s unscaled harmonic vibrations. The entropy of modes under about 100 cm⁻¹ is damped by Grimme's formula. Only one conformer counts, so entropies and free energies of floppy molecules are rough. All the methods share these terms, and the spin–orbit shift.", "charges_and_bond_orders": "Intrinsic charges and spin populations come from the DFT code's own form of intrinsic atomic orbitals, and bond orders are Wiberg–Mayer indices in similar orbitals.", "spin_orbit_coupling": "Its shift is that of self-consistent two-component PBE0, in a triple-zeta basis with spin–orbit core potentials on heavy atoms. A light degenerate radical has its first-order lowering instead, and a free F, Cl or Br atom has its hydride's shift plus that lowering (an atom's from the DFT code's built-in PBE atom)."}, "check_against_measurements": "This reaction counts as unchecked, as the check had too few cases like it. On 30 measured transition metals' bond enthalpies (nearly all to F, Cl or methyl, and none of them to Zr or Hf), ωB97M-V is off by a mean of 18 kJ/mol (4.8%), and passes the marks that were set beforehand.", "check_of_the_search": "Of 139 random reactions that were searched again, with 2.5 times the effort and other random starts, 0 of 263 species and 2 of 32 saddles came out over 4 kJ/mol lower. The largest fall in a barrier was 41 kJ/mol (13%). The reaction enthalpies moved by a mean of 0.1 kJ/mol (0.04%). That leaves out 1 whose repeat hadn't ended.", "doubts": ["Some of these results are doubtful; see the notes after them."], "products_less_reactants": {"enthalpy_at_298_K_kJ_per_mol": {"ωB97M-V": 391.2, "PBE0-D3(BJ)": 375.3, "r²SCAN-D4": 390.4, "ωB97M(2)": 432.7, "CCSD(T)": 443.7}, "agreement": "The 5 values agree on its sign. They span 68 kJ/mol, or 17% of ωB97M-V's.", "its_parts_kJ_per_mol": {"ωB97M-V electronic energy": 406.3, "spin–orbit shift": -0.2, "PBE0-D3(BJ) zero-point energy": -18.8, "heating to 298 K": 3.9}, "PBE0-D3(BJ)_entropy_at_298_K_J_per_mol_K": 249, "ωB97M-V_Gibbs_energy_at_1_bar_kJ_per_mol": {"298 K": 317, "500 K": 266, "700 K": 215}, "D3(BJ)_dispersion's_part_of_PBE0's_value_kJ_per_mol": 24.1}, "the_broken_bond_in_PBE0-D3(BJ)": {"ligand": "dmae", "binds": "by 2 of its 2 possible donor atoms", "distances_Å": {"Pd–O": 1.988, "Pd–N": 2.057}, "sum_of_those_bonds'_orders": 0.84, "ligand's_intrinsic_charge_e": -0.37, "ligand's_Bader_charge_e": -0.4, "electronic_energy_to_part_the_unrelaxed_fragments_kJ_per_mol": 440, "their_relaxation_afterwards_kJ_per_mol": {"the rest": -14, "the ligand": -35}}, "ceilings_on_the_rate": {"method": "A rough ceiling, as no path was searched: the equilibrium constant, times the rate at which the two products would rejoin if every collision of hard spheres 5 Å across did so, and at most kT/h. A barrier to rejoining, a change of spin or the need to line up makes the real rate lower, perhaps by powers of ten. It's the forward rate alone, in the high-pressure limit, so a small molecule at a reactor's pressure can be far slower, and a surface far faster. The rates aren't checked against measurements, and an error of 10 kJ/mol changes one 8-fold at 300 °C. The methods share their entropies, whose error can be tenfold too, and isn't in the spread.", "200 °C": {"log10_of_the_rate_per_s": {"ωB97M-V": -20.4, "PBE0-D3(BJ)": -18.7, "r²SCAN-D4": -20.3, "ωB97M(2)": -25.0, "CCSD(T)": -26.2}, "spread_across_methods_in_powers_of_ten": 7.6, "in_ωB97M-V": {"set_by": "the products' parting", "ΔH_kJ_per_mol": 390, "log10_of_the_prefactor_of_exp(−ΔH/RT)_per_s": 22.7}}, "300 °C": {"log10_of_the_rate_per_s": {"ωB97M-V": -12.9, "PBE0-D3(BJ)": -11.4, "r²SCAN-D4": -12.8, "ωB97M(2)": -16.7, "CCSD(T)": -17.7}, "spread_across_methods_in_powers_of_ten": 6.2, "in_ωB97M-V": {"set_by": "the products' parting", "ΔH_kJ_per_mol": 389, "log10_of_the_prefactor_of_exp(−ΔH/RT)_per_s": 22.6}}, "400 °C": {"log10_of_the_rate_per_s": {"ωB97M-V": -7.6, "PBE0-D3(BJ)": -6.4, "r²SCAN-D4": -7.6, "ωB97M(2)": -10.8, "CCSD(T)": -11.7}, "spread_across_methods_in_powers_of_ten": 5.3, "in_ωB97M-V": {"set_by": "the products' parting", "ΔH_kJ_per_mol": 388, "log10_of_the_prefactor_of_exp(−ΔH/RT)_per_s": 22.5}}}, "species": [{"species": "Pd(dmae)2", "name": "bis(2-dimethylaminoethoxo)palladium", "formula": "C8H20N2O2Pd", "spin": "singlet", "spins_tried": ["singlet", "triplet"], "starts_relaxed": {"by the learned potential": 38, "by DFT, until clearly higher": 3}, "in_PBE0-D3(BJ)": {"bonds_to_the_centre": [{"ligand": "dmae", "count": 2, "binds": "by 2 of its 2 possible donor atoms", "distances_Å": {"Pd–O": 1.988, "Pd–N": 2.057}, "sum_of_those_bonds'_orders": 0.84, "ligand's_intrinsic_charge_e": -0.37}], "angles_degrees": {"N–Pd–N": [179], "N–Pd–O": [86, 94], "O–Pd–O": [179]}, "centre's_charge_e": {"intrinsic": 0.73, "Bader": 0.8}, "dipole_moment_D": 0.44, "highest_filled_level_eV": -5.18, "orbital_gap_eV": 4.89, "zero_point_energy_kJ_per_mol": 765.0, "entropy_at_298_K_J_per_mol_K": 496, "strongest_harmonic_infrared_bands_[cm⁻¹,km/mol]": [[534, 102], [1135, 283], [2902, 239], [2981, 149], [3015, 471]], "atoms_Å": "Pd 0.000 0.000 0.000; O 1.580 1.175 -0.270; C 2.722 0.460 0.036; C 2.607 -0.954 -0.500; N 1.343 -1.557 -0.008; C 0.891 -2.651 -0.868; C 1.483 -2.051 1.365; H 2.919 0.423 1.125; H 3.610 0.930 -0.414; H 2.532 -0.905 -1.587; H 3.458 -1.595 -0.233; H -0.090 -2.978 -0.526; H 1.602 -3.485 -0.835; H 0.803 -2.291 -1.891; H 1.834 -1.251 2.013; H 0.510 -2.392 1.713; H 2.201 -2.881 1.398; O -1.584 -1.177 0.238; C -2.648 -0.407 0.670; C -2.666 0.915 -0.072; N -1.336 1.561 0.056; C -1.192 2.244 1.345; C -1.088 2.516 -1.024; H -3.603 -0.922 0.485; H -2.615 -0.214 1.760; H -2.819 0.713 -1.133; H -3.451 1.602 0.274; H -1.898 3.082 1.410; H -0.172 2.615 1.430; H -1.389 1.548 2.157; H -0.062 2.873 -0.944; H -1.211 2.015 -1.983; H -1.790 3.357 -0.961"}}, {"species": "Pd(dmae)", "name": "(2-dimethylaminoethoxo)palladium", "formula": "C4H10NOPd", "spin": "doublet", "⟨S²⟩_in_ωB97M-V": 0.754, "spins_tried": ["doublet", "quartet"], "starts_relaxed": {"by the learned potential": 30, "by DFT, until clearly higher": 2}, "in_PBE0-D3(BJ)": {"bonds_to_the_centre": [{"ligand": "dmae", "count": 1, "binds": "by 2 of its 2 possible donor atoms", "distances_Å": {"Pd–O": 2.023, "Pd–N": 2.207}, "sum_of_those_bonds'_orders": 0.91, "ligand's_intrinsic_charge_e": -0.43}], "angles_degrees": {"N–Pd–O": [86]}, "centre's_charge_e": {"intrinsic": 0.43, "Bader": 0.43}, "centre's_intrinsic_spin_population": 0.68, "dipole_moment_D": 4.66, "highest_filled_level_eV": -5.31, "orbital_gap_eV": 3.75, "zero_point_energy_kJ_per_mol": 377.9, "entropy_at_298_K_J_per_mol_K": 390, "strongest_harmonic_infrared_bands_[cm⁻¹,km/mol]": [[1141, 95], [2896, 114], [2959, 59], [2983, 80], [2991, 162]], "atoms_Å": "Pd 0.000 0.000 0.000; O -1.678 1.105 0.229; C -2.739 0.255 0.439; C -2.350 -0.942 1.297; N -1.227 -1.696 0.700; C -0.608 -2.564 1.693; C -1.680 -2.496 -0.435; H -3.552 0.777 0.972; H -3.188 -0.107 -0.506; H -2.005 -0.571 2.264; H -3.202 -1.620 1.465; H 0.234 -3.093 1.246; H -0.246 -1.965 2.527; H -1.325 -3.306 2.073; H -2.136 -1.854 -1.185; H -0.831 -3.011 -0.883; H -2.419 -3.245 -0.112"}}, {"species": "dmae", "name": "2-dimethylaminoethoxyl radical", "formula": "C4H10NO", "smiles": "CN(C)CC[O]", "spin": "doublet", "⟨S²⟩_in_ωB97M-V": 0.758}], "notes_on_the_results": {"doubts": ["ωB97M-V's reaction energy is 53 kJ/mol below CCSD(T)'s 459 (both electronic), so the main value is unsure.", "The reaction energy by ωB97M(2) lies 42 kJ/mol outside the range of ωB97M-V, PBE0-D3(BJ) and r²SCAN-D4. Either side may be wrong, as where one determinant describes a species badly."]}, "run_times": ["search over shapes, conformers and spins, with the learned potential OrbMol-v2, 3 runs (16 to 33 atoms): 42 to 516 s each on 4 vCPUs (AMD EPYC, Intel Xeon).", "PBE0-D3(BJ) relaxations and vibrations, in the DFT code (33 atoms): 766 s on 16 vCPUs (AMD EPYC).", "single points in four functionals, with PBE0's charges and bond orders, in the DFT code (33 atoms): 628 s on 16 vCPUs (AMD EPYC).", "PBE0-D3(BJ) relaxations and vibrations, in the DFT code (17 atoms): 910 s on 8 vCPUs (Intel Xeon).", "single points in four functionals, with PBE0's charges and bond orders, in the DFT code (17 atoms): 380 s on 8 vCPUs (AMD EPYC).", "PBE0-D3(BJ) relaxations and vibrations, in the DFT code (16 atoms): 90 s on 4 vCPUs (AMD EPYC).", "single points in four functionals, with PBE0's charges and bond orders, in the DFT code (16 atoms): 119 s on 4 vCPUs (AMD EPYC).", "PBE0 single points without and with spin–orbit coupling, in the DFT code (33 atoms): 62 s on 16 vCPUs (AMD EPYC).", "CCSD(T) in a triple-zeta basis, and MP2 in a quadruple-zeta one, in the DFT code (33 atoms): 84 s on one H200.", "PBE0 single points without and with spin–orbit coupling, in the DFT code, 2 runs (16 to 17 atoms): 62 to 131 s each on 4 vCPUs (AMD EPYC).", "CCSD(T) in a triple-zeta basis, and MP2 in a quadruple-zeta one, in the DFT code, in which at least one calculation stopped for want of memory (17 atoms): 465 s on 16 vCPUs (AMD EPYC).", "CCSD(T) in a triple-zeta basis, and MP2 in a quadruple-zeta one, in the DFT code (17 atoms): 1,362 s on 32 vCPUs (Intel Xeon).", "CCSD(T) in a triple-zeta basis, and MP2 in a quadruple-zeta one, in the DFT code (16 atoms): 837 s on 16 vCPUs (AMD EPYC).", "PBE0-D3(BJ) single points of the two unrelaxed fragments, in the DFT code (17 atoms): 29 s on 8 vCPUs (AMD EPYC)."]}